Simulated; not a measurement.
{"formula": "CsI", "space_group": "Pm-3m", "property": "the optical frequencies, with the atoms that move in each", "method": {"name": "lattice dynamics at Γ, starting from the crystal as relaxed in HSE06", "program": "our DFT code", "run_in": "HSE06", "as_run": ["Our DFT code calculated the vibrations at Γ by perturbation theory in HSE06, for the relaxed crystal."], "in_general": "The harmonic frequencies at the zone centre of the primitive cell are calculated in the ground state's own method and magnetic order, for a metal or an insulator. They leave out the longitudinal shift, anharmonicity and the rest of the zone, so they can't show that a crystal is stable. Against 15 or more crystals' measurements, r²SCAN's and HSE06's highest frequency was typically 2 or 3% off, more if soft. Our DFT code gives the force constants, or VASP the forces on displaced atoms, from which our own scripts take them. The scripts impose the crystal's symmetry and the acoustic sum rule, and find the modes."}, "notes": ["Our DFT code calculated the vibrations at Γ by perturbation theory in HSE06, for the relaxed crystal."], "structure": {"cell": {"a": 4.648}, "sites": [["Cs", "1a", 0, 0, 0], ["I", "1b", 0.5, 0.5, 0.5]], "relaxed_in": "HSE06", "starting_structure": "a measured one from the Crystallography Open Database"}, "values": {"lowest_optical_vibration_at_Γ_in_cm⁻¹": 48, "highest_vibration_at_Γ_without_the_longitudinal_shift_in_cm⁻¹": 48}, "notes_on_the_results": {"notes": ["Optical vibrations at Γ in cm⁻¹: 48 (×3). Its kinetic energy is 51% I and 49% Cs. In a polar crystal these are the transverse frequencies.", "Each element's frequency in cm⁻¹, if one of its atoms moved in every primitive cell, all in step, with the other atoms held, as a root mean square over sites and directions: Cs 34 and I 35. The root mean square of all the frequencies at Γ, with the three acoustic ones as zero, is 34 cm⁻¹."]}, "run_times": {"this_calculation": ["Our DFT code, HSE06 DFPT Γ-point phonons with their ground state (2 atoms, 5×5×5 k-mesh): 33 s on 16 vCPUs (Intel Xeon)."]}}